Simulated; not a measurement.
{"formula": "Y2Ag2TeSe3", "space_group": "Cm", "property": "Seebeck coefficient against doping and temperature", "of": {"carriers": "electrons"}, "method": {"name": "Boltzmann equation at a constant relaxation time, on HSE06's bands with spin–orbit coupling, as our own script fitted them to its levels and r²SCAN's", "program": "The DFT code and BoltzTraP2 26.3.1", "known_error": "In our only tests with gaps over 1 eV in r²SCAN, on three oxides and TiCoSb, whose gaps reach 2.2 eV, it fell short of all 14 measured coefficients, typically by a third."}, "notes": ["BoltzTraP2 interpolated the bands from 264 k-points that symmetry leaves distinct, and misses further points near the edges by about 1 meV.", "Each mass is that of one parabolic band with as many electrons and the same conductivity or Seebeck coefficient.", "The values without an axis are for grains of all orientations side by side. In so low a symmetry the axes are the conductivity's principal ones, which are found anew at each doping and temperature.", "While one sign of carrier conducts, the coefficient depends on how the relaxation time changes with energy, and not on its length. The second set of values has scattering in proportion to the density of states, which in doped crystals missed measurements by more, nearly always falling short, and sometimes had the wrong sign.", "Doping only moves the Fermi level in the static crystal's bands, which is crude at 10²¹ per cm³. Phonon drag and polarons are left out, and whether the crystal can be so doped or so heated isn't calculated.", "The remaining notes are on the crystal's structure and ground state.", "r²SCAN+rVV10 puts Cu's and Ag's filled d levels too high, so such a compound's gap is typically 0.6 to 1.1 eV too narrow, and can close."], "caution": "Some of these results are doubtful; see the notes after them.", "structure": {"cell": {"a": 9.904, "b": 9.467, "c": 4.334, "beta": 90.99}, "sites": [["Ag", "4b", 0, 0.2491, 0], ["Y", "2a", 0.2572, 0, 0.236], ["Y", "2a", 0.7337, 0, 0.8144], ["Te", "2a", 0.9522, 0, 0.3224], ["Se", "2a", 0.5438, 0, 0.2957], ["Se", "4b", 0.2483, 0.2007, 0.7461]], "relaxed_in": "r²SCAN+rVV10", "starting_structure": "a calculated one from the Open Quantum Materials Database"}, "values": {"net_doping_per_cm3": [1e+18, 1e+19, 1e+20, 1e+21], "seebeck_coefficient_microvolt_per_K": {"300 K": [-417, -228, -87, -42], "600 K": [-524, -329, -158, -79], "900 K": [-598, -401, -220, -112]}, "seebeck_coefficient_with_scattering_by_density_of_states_microvolt_per_K": {"300 K": [-350, -167, -48, 10], "600 K": [-451, -258, -95, 7], "900 K": [-511, -315, -135, -9]}, "seebeck_coefficient_by_axis_microvolt_per_K": {"best conducting": {"300 K": [-428, -239, -94, -42], "600 K": [-537, -342, -166, -79], "900 K": [-609, -412, -229, -111]}, "second": {"300 K": [-413, -224, -81, -29], "600 K": [-515, -320, -148, -55], "900 K": [-581, -384, -202, -83]}, "third": {"300 K": [-388, -200, -70, -77], "600 K": [-495, -301, -141, -137], "900 K": [-593, -398, -233, -178]}}, "conductivity_over_relaxation_time_1e18_per_ohm_m_s": {"300 K": [0.056, 0.56, 5.1, 40], "600 K": [0.052, 0.52, 5.0, 39], "900 K": [0.049, 0.48, 4.6, 37]}, "conductivity_over_relaxation_time_by_axis_1e18_per_ohm_m_s": {"best conducting": {"300 K": [0.079, 0.8, 8.3, 74], "600 K": [0.081, 0.82, 8.2, 72], "900 K": [0.08, 0.8, 7.9, 68]}, "second": {"300 K": [0.065, 0.64, 5.6, 35], "600 K": [0.058, 0.57, 5.2, 33], "900 K": [0.051, 0.5, 4.7, 30]}, "third": {"300 K": [0.025, 0.23, 1.5, 11], "600 K": [0.018, 0.17, 1.4, 13], "900 K": [0.015, 0.15, 1.4, 14]}}, "undoped_seebeck_coefficient_microvolt_per_K": {"900 K": -13}, "undoped_seebeck_coefficient_with_scattering_by_density_of_states_microvolt_per_K": {"900 K": 212}, "undoped_seebeck_coefficient_by_axis_microvolt_per_K": {"best conducting": {"900 K": -264}, "second": {"900 K": -20}, "third": {"900 K": 515}}, "undoped_conductivity_over_relaxation_time_1e18_per_ohm_m_s": {"900 K": 0.0004}, "undoped_conductivity_over_relaxation_time_by_axis_1e18_per_ohm_m_s": {"best conducting": {"900 K": 0.00052}, "second": {"900 K": 0.00042}, "third": {"900 K": 0.00025}}, "undoped_carriers_of_each_sign_per_cm3": {"900 K": 4000000000000000.0}, "fermi_level_above_the_conduction_band_bottom_eV": {"300 K": [-0.06, 0.01, 0.13, 0.43], "600 K": [-0.18, -0.05, 0.1, 0.41], "900 K": [-0.32, -0.14, 0.06, 0.38]}, "conductivity_mass_in_electron_masses": {"300 K": [0.5, 0.51, 0.55, 0.7], "600 K": [0.54, 0.54, 0.57, 0.72], "900 K": [0.58, 0.58, 0.61, 0.76]}, "seebeck_mass_in_electron_masses": {"300 K": [0.55, 0.56, 0.66, 1.4], "600 K": [0.64, 0.64, 0.71, 1.4], "900 K": [0.75, 0.75, 0.82, 1.4]}, "highest_power_factor_over_relaxation_time_1e10_W_per_m_K2_s": {"300 K": 7.0, "600 K": 24, "900 K": 47}, "doping_at_that_power_factor_per_cm3": {"300 K": 1e+21, "600 K": 1e+21, "900 K": 1e+21}, "seebeck_coefficient_at_that_power_factor_microvolt_per_K": {"300 K": -42, "600 K": -79, "900 K": -112}, "with_a_coefficient_of_at_least_100_microvolt_per_K": {"highest_power_factor_over_relaxation_time_1e10_W_per_m_K2_s": {"300 K": 3.9, "600 K": 14}, "doping_at_that_power_factor_per_cm3": {"300 K": 7e+19, "600 K": 3e+20}, "seebeck_coefficient_at_that_power_factor_microvolt_per_K": {"300 K": -103, "600 K": -100}}, "gap_of_these_bands_eV": 1.47}, "ground_state": {"method": "r²SCAN+rVV10", "program": "dft", "energy_above_hull_meV_per_atom": 65, "magnetic_order": "none"}, "notes_on_the_results": {"notes": ["The bands are r²SCAN's, corrected by a fit to HSE06's own levels at 41 k-points. Near the edges the fit misses a point that is left out of it by about 4 meV, on average.", "The bands have a gap of 1.47 eV, against a gap of 1.07 eV in r²SCAN with spin–orbit coupling.", "Within 0.3 eV of their bottom, the conduction bands have minima at Γ (one valley).", "The undoped values hang on the gap, and the coefficient above all on the assumption that electrons and holes have the same relaxation time. At 900 K the two sets disagree even in its sign, so the bands alone don't settle it. At 900 K they hold only for a perfect crystal, since a real one's defects can outnumber so few carriers. At 300 and 600 K the gap is too wide for the sums to give them.", "The highest power factor is sought among the dopings of 10¹⁷ to 10²¹ per cm³ that give the coefficient the carriers' own sign, and leave the Fermi level within 0.5 eV of the gap. At 300, 600 and 900 K it is still rising at one of those limits. At 300 and 600 K its coefficient is under 100 μV/K in size, so the carriers' own conduction of heat would leave a poor thermoelectric."]}, "run_times": {"this_property": ["r²SCAN single point, 2 runs (8 atoms): 8 s (48 k-points) and 18 s (192 k-points) on 4 vCPUs (AMD EPYC).", "r²SCAN single point with band energies, 2 runs (8 atoms, 48 k-points): 10 s (bands at 5 k-points) and 24 s (bands at 96 k-points) on 4 vCPUs (AMD EPYC).", "r²SCAN+SOC single point with band energies, 6 runs (8 atoms, 48 k-points): from 13 s (bands at 8 k-points) to 62 s (bands at 113 k-points) on 16 vCPUs (Intel Xeon), summing to 3.2 min.", "Gaussian-process model of a hybrid's correction to the bands, 3 runs: 3 to 5 s each on 4 vCPUs (Intel Xeon), summing to 11 s.", "HSE06+SOC single point with band energies, 2 runs (8 atoms, 16 k-points, light settings): 1.9 min (bands at 18 k-points) and 3.0 min (bands at 14 k-points) on 16 vCPUs.", "BoltzTraP2, band interpolation and Boltzmann transport (8 atoms, 14 bands, 264 irreducible k-points): 6 s on 4 vCPUs (Intel Xeon).", "BoltzTraP2, band interpolation and search for valleys (8 atoms, 14 bands, 264 irreducible k-points): 4 s on 4 vCPUs (Intel Xeon).", "Together these used 2.3 vCPU-hours."]}}